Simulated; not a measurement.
{"material": "amorphous Sn₇₂Mg₂₈ oxide", "family": "amorphous oxide semiconductors", "design": {"base": "Sn", "second": "Mg", "second_percent": 28, "third": null, "third_percent": 0, "fourth": null, "fourth_percent": 0}, "nominal_atomic_percent": {"Mg": 10.29, "O": 63.24, "Sn": 26.47}, "method": "One cell of this glass, which learned potentials quenched from the melt and DFT then relaxed. One cell's values scatter about the glass's. Springs kept the hot anions from pairing. So fast a quench leaves more disorder than a real glass has, and the composition may really crystallise or unmix. VASP then calculated the cells in r²SCAN+rVV10 at one k-point, without spin. A cell counts as relaxed if no force is over 0.15 eV/Å. A learned potential proposes how the ions follow a strain or a field, and directions in which it slides are pinned. That can leave one cell's modulus a fifth too high. The moduli are Voigt's averages, an upper bound. Neighbours are counted within 1.32 times the cation's usual distance to its three nearest anions, and their means are over the cations. The mean bond length averages each kind of bond's median. The formation energy is from the elements' crystals and molecules, whose runs had their own cutoff and k-meshes, with no correction. The electrons' responses are plain r²SCAN's. ε∞ is from our DFT code, by perturbation theory on a 3×3×3 mesh, with the cells as VASP had relaxed them. The ions' part of κ is VASP's, with Born charges from a finite field at one k-point. The spectrum is VASP's, of independent electrons on a 3×3×3 mesh, with the empty bands raised by HSE06's shift. Tauc's line is fitted where α is 30,000 to 200,000 per cm, and no gap is given where it ends well below the cells' lowest transitions. The index is at 633 nm, from our DFT code's ε∞, with that spectrum's dispersion.", "check_against_measurements": {"summary": "Against measurements on dense films and bulk glasses of oxides and oxynitrides, this method's mean error, and its root-mean-square error in a change, were: density 1% low and 5% (45 cases); Young's modulus 18% low and 21% (29 cases); index 1% high and 3% (34 cases); dielectric constant κ 3% low and 37% (76 cases); Tauc gap 13% low and 23% (31 cases, and 1 with no value). Over amorphous materials of all sorts, they were 1% high and 2% for 50 bond lengths, and 1% high and 13% for 53 coordination numbers. No formation energy or thermal conductivity was compared. Those cases had ε∞ from VASP's finite field at one k-point, so the index and κ with our DFT code's ε∞ haven't been compared with measurements.", "properties": {"density": {"bar": "met", "least_change_taken_as_resolved": "12%"}, "Young's modulus": {"bar": "missed, with an error in a change of 21% (23% among films), against a bar of 11% and 64% for predicting no change", "least_change_taken_as_resolved": "26%"}, "refractive index": {"bar": "missed, with an error in a change of 4.1% among films, against a bar of 3.5% and 19% for predicting no change", "least_change_taken_as_resolved": "7%"}, "dielectric constant κ": {"bar": "missed, with an error in a change of 37% (45% among films), against a bar of 15% and 90% for predicting no change", "least_change_taken_as_resolved": "57%"}, "mean bond length": {"bar": "missed, with an error in a change of 2.7% among films, against a bar of 2% and 22% for predicting no change", "least_change_taken_as_resolved": "4%"}, "mean coordination number": {"bar": "missed, with an error in a change of 13% (15% among films), against a bar of 10% and 69% for predicting no change", "least_change_taken_as_resolved": "17%"}}}, "atoms_in_the_cell": {"Mg": 10, "O": 62, "Sn": 26}, "density_g_per_cm3": 5.754, "youngs_modulus_gpa": 129.191, "mean_coordination": 5.528, "mean_bond_length_angstrom": 2.052, "formation_energy_ev_per_atom": -2.002, "static_dielectric_constant": 12.563, "refractive_index": 2.007, "tauc_gap_ev": 2.735, "bulk_modulus_gpa": 113.225, "shear_modulus_gpa": 49.316, "electronic_dielectric_constant": 3.865, "hse06_gap_between_levels_at_gamma_ev": 2.573, "failures": [], "structure_from_the_learned_potential": {"cubic_cell_side_angstrom": 10.78, "positions_angstrom": {"Mg": [[7.143, 0.336, 5.926], [0.222, 3.751, 8.803], [0.538, 2.262, 3.204], [4.49, 5.889, 1.772], [4.823, 9.976, 3.582], [2.015, 6.142, 10.143], [5.639, 8.412, 5.836], [9.823, 9.687, 6.331], [10.114, 6.621, 4.898], [6.822, 4.181, 10.214]], "O": [[1.586, 3.152, 7.532], [10.568, 2.416, 4.958], [2.575, 1.102, 5.765], [8.685, 6.892, 1.293], [0.063, 9.142, 1.847], [0.47, 6.781, 0.644], [5.302, 1.335, 5.782], [5.449, 7.754, 9.151], [1.993, 4.068, 9.936], [10.162, 7.729, 6.76], [9.862, 2.671, 7.404], [10.757, 9.848, 10.064], [8.33, 10.539, 7.733], [8.507, 3.596, 3.619], [5.873, 9.941, 7.112], [8.136, 9.476, 1.739], [0.163, 3.514, 1.519], [10.129, 2.431, 9.943], [5.782, 7.495, 1.441], [9.074, 7.957, 3.818], [9.176, 5.338, 6.102], [6.131, 9.996, 10.082], [8.619, 10.474, 4.957], [3.985, 9.58, 5.37], [1.476, 7.752, 9.116], [5.185, 10.198, 1.589], [3.843, 2.113, 0.445], [6.25, 8.783, 4.054], [5.748, 4.532, 1.068], [0.24, 0.105, 7.48], [7.566, 5.536, 8.937], [8.64, 8.067, 9.39], [10.692, 5.651, 8.519], [9.854, 1.03, 2.527], [10.732, 5.415, 3.42], [2.217, 3.328, 3.915], [8.507, 0.618, 10.574], [7.179, 2.566, 8.97], [4.849, 6.723, 6.325], [8.474, 4.109, 0.919], [1.231, 5.889, 5.582], [3.144, 10.43, 8.579], [0.388, 9.996, 4.698], [4.109, 3.853, 6.154], [7.602, 2.19, 6.277], [2.88, 9.614, 2.877], [1.646, 1.469, 1.79], [5.449, 3.53, 3.925], [6.586, 4.697, 6.495], [4.243, 1.062, 3.271], [1.89, 8.615, 6.704], [6.765, 5.827, 3.551], [3.304, 7.156, 0.612], [4.356, 2.033, 8.104], [5.162, 4.429, 8.82], [1.682, 7.474, 3.508], [2.548, 4.99, 1.763], [7.27, 7.594, 7.141], [2.869, 5.788, 8.227], [3.933, 5.976, 3.738], [2.907, 9.649, 0.306], [7.249, 1.944, 1.67]], "Sn": [[9.608, 9.934, 3.337], [5.861, 6.14, 7.969], [3.288, 3.83, 8.209], [1.996, 5.373, 3.777], [2.245, 3.22, 0.938], [4.078, 0.212, 6.975], [0.789, 1.728, 6.48], [2.13, 9.063, 4.758], [9.754, 8.408, 0.266], [6.931, 0.137, 0.917], [7.323, 7.664, 2.784], [6.014, 2.906, 7.301], [1.367, 9.653, 8.684], [9.33, 2.171, 0.992], [8.967, 6.474, 7.842], [6.888, 3.866, 2.522], [8.843, 1.456, 8.698], [7.073, 9.101, 8.547], [1.321, 6.754, 7.344], [5.313, 5.283, 4.981], [8.938, 3.463, 5.559], [4.749, 8.585, 0.109], [3.872, 2.408, 4.647], [1.876, 8.278, 1.628], [3.362, 0.507, 1.524], [9.998, 5.37, 1.611]]}}, "structure_relaxed_by_dft": {"cubic_cell_side_angstrom": 10.764, "positions_angstrom": {"Mg": [[7.128, 0.339, 5.907], [0.232, 3.744, 8.801], [0.541, 2.256, 3.2], [4.492, 5.88, 1.773], [4.802, 9.959, 3.564], [2.023, 6.127, 10.139], [5.634, 8.401, 5.821], [9.808, 9.679, 6.333], [10.11, 6.626, 4.893], [6.82, 4.169, 10.193]], "O": [[1.595, 3.119, 7.543], [10.557, 2.425, 4.945], [2.568, 1.096, 5.756], [8.667, 6.878, 1.3], [0.06, 9.14, 1.843], [0.461, 6.77, 0.644], [5.294, 1.327, 5.759], [5.425, 7.741, 9.133], [1.997, 4.065, 9.925], [10.156, 7.726, 6.758], [9.848, 2.681, 7.396], [10.708, 9.837, 10.031], [8.32, 10.517, 7.716], [8.504, 3.608, 3.6], [5.863, 9.927, 7.101], [8.12, 9.461, 1.72], [0.165, 3.513, 1.516], [10.151, 2.403, 9.935], [5.777, 7.481, 1.428], [9.065, 7.953, 3.816], [9.158, 5.345, 6.085], [6.121, 9.982, 10.062], [8.611, 10.466, 4.955], [3.981, 9.562, 5.357], [1.493, 7.741, 9.124], [5.163, 10.179, 1.577], [3.828, 2.106, 0.428], [6.242, 8.777, 4.037], [5.735, 4.516, 1.057], [0.232, 0.117, 7.496], [7.558, 5.521, 8.914], [8.614, 8.05, 9.387], [10.679, 5.643, 8.514], [9.839, 1.031, 2.529], [10.712, 5.411, 3.42], [2.211, 3.32, 3.898], [8.488, 0.619, 10.56], [7.196, 2.552, 8.947], [4.842, 6.715, 6.311], [8.46, 4.097, 0.899], [1.235, 5.876, 5.586], [3.137, 10.434, 8.572], [0.395, 10.01, 4.698], [4.094, 3.848, 6.144], [7.595, 2.188, 6.242], [2.864, 9.598, 2.865], [1.625, 1.46, 1.767], [5.434, 3.52, 3.912], [6.581, 4.688, 6.48], [4.215, 1.062, 3.25], [1.888, 8.609, 6.704], [6.736, 5.816, 3.533], [3.302, 7.145, 0.627], [4.371, 2.02, 8.096], [5.167, 4.416, 8.813], [1.672, 7.463, 3.512], [2.546, 4.992, 1.759], [7.259, 7.584, 7.128], [2.881, 5.772, 8.218], [3.921, 5.966, 3.737], [2.876, 9.632, 0.285], [7.234, 1.926, 1.7]], "Sn": [[9.595, 9.928, 3.335], [5.847, 6.133, 7.959], [3.296, 3.811, 8.207], [1.987, 5.364, 3.775], [2.241, 3.218, 0.944], [4.073, 0.211, 6.961], [0.784, 1.721, 6.467], [2.123, 9.056, 4.757], [9.715, 8.409, 0.278], [6.91, 0.14, 0.914], [7.314, 7.649, 2.778], [6.024, 2.899, 7.293], [1.374, 9.64, 8.695], [9.321, 2.166, 0.99], [8.957, 6.466, 7.83], [6.871, 3.851, 2.514], [8.865, 1.432, 8.688], [7.063, 9.089, 8.531], [1.33, 6.747, 7.348], [5.303, 5.27, 4.975], [8.928, 3.471, 5.544], [4.733, 8.572, 0.105], [3.862, 2.399, 4.637], [1.862, 8.255, 1.627], [3.339, 0.498, 1.506], [9.977, 5.358, 1.611]]}}, "run_times": ["r²SCAN response to a field in our DFT code, 4 runs (98 atoms): 24 to 28 s each on one H100."]}